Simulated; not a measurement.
{"formula": "Li2O2", "space_group": "P-62m", "property": "point defect", "of": {"defect": "N on O's site", "site": ["O", "2e", 0, 0, 0.3097]}, "method": {"name": "HSE06 supercell at one k-point, with the atoms held where r²SCAN left them after a search in PBEsol, and corrected for its size", "program": "VASP 6.6.1, with our DFT code for the band gap and the permittivities, and pydefect 0.10.1 for the correction"}, "notes": ["Only the nearest neighbours are listed, so longer bonds may be left out.", "The remaining notes are on the crystal's structure and ground state.", "The gap in r²SCAN is typically 20 to 30% too narrow, by our tests."], "caution": "Some of these results are doubtful; see the notes after them.", "structure": {"cell": {"a": 5.306, "c": 3.953}, "sites": [["Li", "3f", 0.311, 0, 0], ["Li", "3g", 0.6449, 0, 0.5], ["O", "2e", 0, 0, 0.3097], ["O", "4h", "1/3", "2/3", 0.1917]], "relaxed_in": "r²SCAN", "starting_structure": "a guess, made by putting other elements into another crystal's structure, and relaxing or resizing it with learned potentials"}, "values": {"host_band_gap_eV": 4.23, "stable_charges": null, "transition_levels": [{"charges": "+1/0", "above_valence_band_eV": 0.97, "below_conduction_band_eV": 3.26}, {"charges": "0/-1", "above_valence_band_eV": null, "below_conduction_band_eV": null}]}, "ground_state": {"method": "r²SCAN", "program": "our DFT code", "energy_above_hull_meV_per_atom": 14, "magnetic_order": "none"}, "notes_on_the_results": {"notes": ["Charges from +1 to −1 were calculated, in a supercell of 96 atoms whose images lie 9.5 Å apart. There, at one mean-value k-point, away from Γ, VASP relaxed 13 defect structures with PBEsol, and then, with r²SCAN, the best at each charge that the defect held. A relaxation stops, often at its first step in the second functional, once it is predicted to gain under 4 meV more in the first or 8 meV in the second, and that gain is counted. One that runs out of steps may have up to 50 meV left. The size correction (after Kumagai and Oba) uses a static permittivity of 6.8 to 11.5 by axis. Of two sites it is on the one that is lowest at a charge of −1, by 0.02 eV in PBEsol. Its other charges were started only there, and on another site its levels may differ.", "VASP then ran HSE06 on three of the defect's structures and on the perfect cell, with the atoms held. Those are the states that were stable in r²SCAN or might become so, and the hybrid hasn't tested any other charge. The valence-band top is the perfect cell's highest level, moved by r²SCAN's step from its k-point to the true top, and the gap of 4.2 eV is HSE06's by our DFT code.", "At a charge of −1 it was run only without spin, and against the next charge, which has spin, HSE06 puts it over 1 eV higher than r²SCAN does. So a lower state there, or another stable charge, may have been missed, and its levels aren't settled.", "As the Fermi level rises through the gap, the defect's charge seems to go from +1 to 0, then −1. (+1/0) lies 0.97 eV above the valence-band top and 3.26 eV below the conduction-band bottom. (0/−1) isn't settled, and came out 3.02 eV above the valence-band top and 1.21 eV below the conduction-band bottom.", "Counting from the valence-band top, the study from r²SCAN's energies, in the same gap, has (+1/0) at 0.97 eV; (0/−1) at 2.00 eV.", "At a charge of −1, it has 2 O at 1.26 to 1.29 Å, where O had 1 O at 1.50 Å, and lies 0.6 Å off the site, and one O atom has moved 1.5 Å towards the defect's site. At a charge of 0, with one unpaired electron and 61% of the atoms' spin on one N, it has 2 O at 1.36 Å, where O had 1 O at 1.50 Å, and lies 0.7 Å off the site, and one O atom has moved 1.6 Å towards the defect's site. At a charge of +1, it has 2 O at 1.28 Å, where O had 1 O at 1.50 Å, and lies 0.6 Å off the site, and one O atom has moved 1.6 Å towards the defect's site.", "At a charge of −1, HSE06 leaves a force of 2.4 eV/Å, net of any in the perfect cell, on an atom, so that state might gain up to some tenths of an eV by relaxing.", "Not every starting structure settled in the search for a distortion that traps a hole at a charge of −1, so a lower state at a charge of 0 may have been missed.", "In the study in r²SCAN, the last hole at a charge of +1 is bound hardly more deeply, if at all, than one that traps itself in the perfect crystal, which gains 0.84 eV with its self-interaction avoided. So it may belong or pass to the host, and that charge may not be stable. HSE06 often makes so wide a gap too narrow, by a few tenths of an eV or, in the widest, by over 2 eV, so levels may lie further from one edge or both than is given, and one just inside the true gap may be missed.", "The remaining notes are on the crystal's structure and ground state.", "The crystal lies 14 meV per atom above another structure of this formula, one from the Materials Project in space group P6_3/mmc."], "on_the_method": {"known_error": "Only two deep acceptors' levels were checked, which were 0.06 and 0.13 eV deeper than measured."}}, "run_times": {"this_property": ["Our DFT code, r²SCAN single point (12 atoms, 150 k-points): 6 s on 4 vCPUs (AMD EPYC).", "Our DFT code, HSE06 single point (12 atoms, 150 k-points): 11 s on 16 vCPUs (AMD EPYC).", "Our DFT code, r²SCAN single point with band energies (12 atoms, 288 k-points, bands at 4 k-points): 7 s on 4 vCPUs (AMD EPYC).", "Our DFT code, r²SCAN DFPT Γ-point phonons, permittivity and Born charges with their ground state (12 atoms, 150 k-points, further k-points of its own for the field's response): 25 s on 16 vCPUs (AMD EPYC).", "pydefect, finite-size charge corrections, 14 runs: 2 to 3 s each on 4 vCPUs, summing to 29 s.", "Its runs, timed or not, include those on the perfect crystal, and the semilocal search for the defect's structures."]}}